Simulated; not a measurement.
{"material": "amorphous Ca₅₀Si₅₀ oxide", "family": "silicate glasses and oxynitrides", "design": {"base": "Si", "second": "Ca", "second_percent": 50, "third": null, "third_percent": 0, "fourth": null, "fourth_percent": 0, "nitrogen": 0}, "nominal_atomic_percent": {"Ca": 20.0, "O": 60.0, "Si": 20.0}, "method": "One cell of this glass, which learned potentials quenched from the melt and DFT then relaxed. One cell's values scatter about the glass's. Springs kept the hot anions from pairing. So fast a quench leaves more disorder than a real glass has, and the composition may really crystallise or unmix. VASP then calculated the cells in r²SCAN+rVV10 at one k-point, without spin. A cell counts as relaxed if no force is over 0.15 eV/Å. A learned potential proposes how the ions follow a strain or a field, and directions in which it slides are pinned. That can leave one cell's modulus a fifth too high. The moduli are Voigt's averages, an upper bound. Neighbours are counted within 1.32 times the cation's usual distance to its three nearest anions, and their means are over the cations. The mean bond length averages each kind of bond's median. The formation energy is from the elements' crystals and molecules, whose runs had their own cutoff and k-meshes, with no correction. The electrons' responses are plain r²SCAN's. The spectrum is of independent electrons on a finer mesh, with the empty bands raised by HSE06's shift. Tauc's line is fitted where α is 30,000 to 200,000 per cm, and no gap is given where it ends well below the cells' lowest transitions. The index is at 633 nm, from ε∞ in a finite field, with that spectrum's dispersion.", "check_against_measurements": {"summary": "Against measurements on dense films and bulk glasses of oxides and oxynitrides, this method's mean error, and its root-mean-square error in a change, were: density 1% low and 5% (45 cases); Young's modulus 18% low and 21% (29 cases); index 1% high and 3% (34 cases); dielectric constant κ 3% low and 37% (76 cases); Tauc gap 13% low and 23% (31 cases, and 1 with no value). Over amorphous materials of all sorts, they were 1% high and 2% for 50 bond lengths, and 1% high and 13% for 53 coordination numbers. No formation energy or thermal conductivity was compared.", "properties": {"density": {"bar": "met", "least_change_taken_as_resolved": "12%"}, "Young's modulus": {"bar": "missed, with an error in a change of 21% (23% among films), against a bar of 11% and 64% for predicting no change", "least_change_taken_as_resolved": "26%"}, "refractive index": {"bar": "missed, with an error in a change of 4.1% among films, against a bar of 3.5% and 19% for predicting no change", "least_change_taken_as_resolved": "7%"}, "dielectric constant κ": {"bar": "missed, with an error in a change of 37% (45% among films), against a bar of 15% and 90% for predicting no change", "least_change_taken_as_resolved": "57%"}, "Tauc gap": {"bar": "missed, with an error in a change of 23%, against a bar of 9% and 39% for predicting no change", "least_change_taken_as_resolved": "26%"}, "mean bond length": {"bar": "missed, with an error in a change of 2.7% among films, against a bar of 2% and 22% for predicting no change", "least_change_taken_as_resolved": "4%"}, "mean coordination number": {"bar": "missed, with an error in a change of 13% (15% among films), against a bar of 10% and 69% for predicting no change", "least_change_taken_as_resolved": "17%"}}}, "atoms_in_the_cell": {"Ca": 20, "O": 60, "Si": 20}, "density_g_per_cm3": 2.817, "youngs_modulus_gpa": 73.494, "mean_coordination": 5.2, "mean_bond_length_angstrom": 2.102, "formation_energy_ev_per_atom": -3.204, "static_dielectric_constant": 8.491, "refractive_index": 1.641, "tauc_gap_ev": 6.128, "bulk_modulus_gpa": 56.736, "shear_modulus_gpa": 28.617, "electronic_dielectric_constant": 2.647, "hse06_gap_between_levels_at_gamma_ev": 5.599, "failures": [], "structure_from_the_learned_potential": {"cubic_cell_side_angstrom": 11.152, "positions_angstrom": {"Ca": [[6.634, 9.545, 2.782], [3.454, 3.136, 4.048], [0.431, 2.674, 2.805], [11.135, 2.077, 6.985], [7.972, 6.322, 6.034], [6.382, 0.96, 6.756], [9.985, 10.861, 4.476], [5.056, 6.358, 4.238], [8.624, 5.757, 2.113], [3.539, 9.163, 1.631], [10.394, 5.856, 8.989], [3.815, 3.679, 11.005], [0.119, 10.698, 9.114], [9.579, 8.56, 0.323], [9.213, 0.908, 1.309], [0.653, 8.482, 6.498], [4.004, 9.424, 8.18], [2.714, 4.971, 7.315], [5.923, 4.109, 8.305], [6.457, 10.387, 10.725]], "O": [[9.846, 9.483, 7.831], [7.914, 1.655, 10.497], [6.148, 5.069, 6.161], [7.666, 10.412, 5.002], [6.824, 7.888, 4.659], [10.807, 10.532, 0.154], [4.649, 6.19, 0.363], [6.443, 6.408, 2.404], [8.559, 4.776, 4.071], [7.307, 2.723, 5.169], [0.032, 0.332, 2.523], [8.047, 8.457, 9.533], [3.04, 8.523, 6.218], [10.036, 7.556, 2.282], [8.056, 10.149, 1.17], [10.124, 6.176, 6.62], [1.059, 9.093, 1.978], [4.924, 2.741, 6.089], [0.611, 4.2, 7.223], [5.634, 8.517, 1.003], [10.663, 2.702, 0.698], [1.954, 4.382, 2.732], [4.028, 9.984, 10.441], [5.507, 7.602, 9.383], [7.526, 8.535, 6.993], [7.353, 10.683, 8.467], [8.268, 3.679, 0.891], [9.885, 1.256, 8.601], [0.523, 11.059, 6.008], [2.879, 7.562, 10.179], [7.493, 2.495, 8.033], [9.461, 2.109, 3.736], [1.376, 6.956, 3.322], [5.33, 9.722, 5.969], [4.219, 8.683, 3.756], [7.254, 6.675, 11.127], [6.46, 1.851, 1.408], [3.126, 10.856, 5.001], [4.951, 11.01, 2.11], [3.891, 2.477, 2.002], [2.186, 11.078, 0.825], [5.407, 4.15, 3.858], [1.374, 6.665, 8.157], [2.331, 0.801, 9.482], [10.104, 5.381, 0.165], [4.521, 0.499, 8.048], [0.1, 7.802, 10.11], [9.388, 3.591, 9.604], [2.274, 1.41, 6.983], [7.601, 5.993, 8.525], [4.373, 1.263, 11.075], [1.717, 9.242, 8.556], [3.538, 3.017, 8.703], [1.593, 1.866, 4.586], [4.076, 5.427, 9.088], [5.995, 3.639, 10.575], [9.703, 3.533, 5.959], [0.29, 4.937, 4.62], [10.993, 8.841, 4.392], [2.887, 5.415, 4.971]], "Si": [[1.678, 5.457, 3.881], [3.212, 0.164, 10.699], [8.742, 3.276, 4.596], [1.907, 0.628, 5.546], [5.953, 3.699, 5.279], [4.886, 1.342, 1.546], [4.232, 6.696, 10.003], [0.696, 10.587, 1.377], [7.115, 7.092, 9.539], [3.304, 1.509, 8.249], [9.749, 3.843, 0.061], [7.055, 2.804, 0.23], [6.869, 9.158, 5.623], [3.859, 9.378, 5.152], [8.658, 2.174, 9.06], [8.296, 9.433, 8.161], [0.204, 8.064, 3.039], [1.475, 7.813, 9.29], [10.778, 4.813, 6.096], [5.981, 6.955, 1.013]]}}, "structure_relaxed_by_dft": {"cubic_cell_side_angstrom": 11.106, "positions_angstrom": {"Ca": [[6.603, 9.493, 2.779], [3.417, 3.113, 4.026], [0.432, 2.648, 2.767], [0.012, 2.084, 6.966], [7.905, 6.271, 6.055], [6.363, 0.931, 6.712], [9.947, 10.825, 4.474], [5.035, 6.316, 4.219], [8.62, 5.738, 2.122], [3.513, 9.09, 1.59], [10.34, 5.872, 8.952], [3.776, 3.67, 10.959], [0.122, 10.666, 9.056], [9.534, 8.548, 0.327], [9.152, 0.919, 1.325], [0.652, 8.453, 6.475], [4.019, 9.369, 8.131], [2.719, 4.965, 7.283], [5.872, 4.085, 8.287], [6.421, 10.375, 10.684]], "O": [[9.817, 9.415, 7.79], [7.863, 1.662, 10.46], [6.064, 5.015, 6.137], [7.665, 10.377, 5.039], [6.813, 7.84, 4.655], [10.747, 10.521, 0.134], [4.624, 6.162, 0.402], [6.444, 6.383, 2.424], [8.493, 4.778, 4.086], [7.272, 2.692, 5.148], [0.025, 0.334, 2.518], [8.029, 8.408, 9.512], [3.028, 8.46, 6.182], [9.999, 7.527, 2.268], [8.02, 10.119, 1.19], [10.07, 6.172, 6.6], [1.053, 9.066, 1.95], [4.866, 2.661, 6.003], [0.63, 4.197, 7.179], [5.63, 8.479, 0.988], [10.638, 2.675, 0.668], [1.924, 4.37, 2.692], [4.018, 9.928, 10.389], [5.48, 7.569, 9.361], [7.458, 8.486, 7.006], [7.341, 10.649, 8.46], [8.26, 3.674, 0.9], [9.822, 1.247, 8.533], [0.53, 10.996, 6.025], [2.845, 7.535, 10.204], [7.428, 2.491, 7.992], [9.416, 2.119, 3.688], [1.402, 6.953, 3.293], [5.303, 9.681, 5.915], [4.208, 8.612, 3.709], [7.231, 6.613, 11.087], [6.427, 1.874, 1.444], [3.094, 10.786, 4.933], [4.933, 10.941, 2.094], [3.814, 2.432, 1.986], [2.184, 11.044, 0.809], [5.375, 4.111, 3.808], [1.384, 6.649, 8.142], [2.34, 0.83, 9.431], [10.102, 5.368, 0.152], [4.53, 0.473, 8.014], [0.084, 7.807, 10.067], [9.342, 3.581, 9.546], [2.3, 1.415, 6.928], [7.563, 5.951, 8.484], [4.401, 1.248, 11.015], [1.746, 9.224, 8.532], [3.581, 3.015, 8.649], [1.547, 1.853, 4.566], [4.041, 5.414, 9.08], [5.961, 3.661, 10.561], [9.668, 3.514, 5.935], [0.268, 4.952, 4.583], [10.951, 8.82, 4.375], [2.872, 5.379, 4.944]], "Si": [[1.667, 5.446, 3.849], [3.215, 0.168, 10.641], [8.698, 3.267, 4.576], [1.899, 0.615, 5.518], [5.904, 3.648, 5.237], [4.86, 1.329, 1.547], [4.2, 6.68, 10.0], [0.69, 10.563, 1.353], [7.085, 7.053, 9.506], [3.327, 1.507, 8.193], [9.729, 3.83, 0.042], [7.023, 2.817, 0.255], [6.846, 9.112, 5.617], [3.838, 9.316, 5.102], [8.6, 2.164, 9.011], [8.268, 9.386, 8.144], [0.213, 8.046, 3.019], [1.473, 7.802, 9.273], [10.729, 4.81, 6.067], [5.973, 6.916, 1.029]]}}, "run_times": ["melt and quench on the learned potential PET-MAD-S 1.6, 6 runs (100 atoms): 4,284 to 7,601 s each on 4 vCPUs (AMD EPYC, Intel Xeon).", "r²SCAN+rVV10 relaxation in VASP, 6 runs (100 atoms): 386 to 1,084 s each on 16 vCPUs (AMD EPYC, Intel Xeon).", "r²SCAN response to a field in VASP, 4 runs (100 atoms): 940 to 2,297 s each on 16 vCPUs (AMD EPYC, Intel Xeon).", "r²SCAN+rVV10 force constants in VASP, 4 runs (100 atoms): 499 to 1,068 s each on 16 vCPUs (AMD EPYC, Intel Xeon).", "r²SCAN+rVV10 elastic constants in VASP, 6 runs (100 atoms): 780 to 1,297 s each on 16 vCPUs (AMD EPYC, Intel Xeon).", "HSE06 levels in VASP, 4 runs (100 atoms): 160 to 328 s each on 16 vCPUs (AMD EPYC, Intel Xeon).", "r²SCAN optical spectrum in VASP, 4 runs (100 atoms): 559 to 832 s each on 16 vCPUs (AMD EPYC, Intel Xeon)."]}